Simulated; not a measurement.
{"formula": "GeSi", "space_group": "F-43m", "property": "point defect", "of": {"defect": "Zn on Ge's site"}, "method": {"name": "DD-RSH-CAM supercell at one k-point, with the atoms relaxed from where r²SCAN left them after a search in PBEsol, and corrected for its size, with r²SCAN's changes of energy in a larger supercell of 128 atoms", "program": "VASP 6.6.1, with our DFT code for the band gap and the permittivities, our DFT code for the step to the valence-band top, and pydefect 0.10.1 for the correction", "known_error": "This sort of defect wasn't checked systematically, but donors' levels deeper than 0.1 eV were 0.4 eV from measured ones on average, and anion vacancies' 0.2 eV; those tests had no larger supercell and no relaxation in the hybrid. This method failed a later check on impurities of many sorts, though it would have passed without the cases in Ge. It missed 6 of 24 measured levels, and we allowed at most a fifth. With each missed one put at a band edge, it was off by 19% of the gap on average, and a guess of mid-gap by 28%. That leaves out 82 more, which it hadn't settled or hadn't been run for. Of the 17 in hosts other than Ge it missed 3, and was off by 14%, against that guess's 25%. Any check of this hybrid's levels against measurement, here or in the notes, used r²SCAN's step from the supercell's highest filled level to the valence-band top. None was repeated with the hybrid's own step, which is used here. That step is calculated in our DFT code, and is taken to be the same in VASP."}, "notes": ["Charges from 0 to −2 were calculated, in a supercell of 54 atoms whose images lie 11.8 Å apart. There, at one mean-value k-point, away from Γ, VASP relaxed eight defect structures with PBEsol, and then, with r²SCAN, the best at each charge that the defect held. A relaxation stops, often at its first step in the second functional, once it is predicted to gain under 4 meV more in the first or 8 meV in the second, and that gain is counted. One that runs out of steps may have up to 50 meV left. The size correction (after Kumagai and Oba) uses a static permittivity of 13.0.", "Only the nearest neighbours are listed, so longer bonds may be left out."], "caution": "Some of these results are doubtful; see the notes after them.", "values": {"host_band_gap_eV": 1.01, "stable_charges": [0, -1, -2], "further_charges_may_be_stable": true, "transition_levels": [{"charges": "0/-1", "above_valence_band_eV": null, "below_conduction_band_eV": null}, {"charges": "-1/-2", "above_valence_band_eV": null, "below_conduction_band_eV": null}]}, "structure": {"cell": {"a": 5.545}, "sites": [["Ge", "4a", 0, 0, 0], ["Si", "4c", 0.25, 0.25, 0.25]], "relaxed_in": "r²SCAN", "starting_structure": "a calculated one from the Materials Project"}, "ground_state": {"method": "r²SCAN", "program": "our DFT code", "energy_above_hull_meV_per_atom": 13, "magnetic_order": "none"}, "notes_on_the_results": {"notes": ["VASP then relaxed the perfect cell and three of the defect's structures in DD-RSH-CAM, on the same lattice. The perfect cell's atoms hardly moved. The valence-band top is the perfect cell's highest level, moved by DD-RSH-CAM's own step from its k-point to the true top, and the gap of 1.0 eV is DD-RSH-CAM's by our DFT code. The step from the perfect cell's highest filled level to the valence-band top is 0.23 eV, by two DD-RSH-CAM runs in our DFT code on r²SCAN's structures: the perfect supercell at its one k-point, and the crystal's own cell on a k-mesh. Having only one k-point shifts that level, usually downwards through the exact exchange, and counting the step from it cancels that error. DD-RSH-CAM's share of exact exchange falls from 100% at short range to 8% at long range, which is the inverse of the crystal's electronic permittivity, and is half way between at 0.4 Å.", "A carrier is widely spread in the hybrid. In so small a cell its exchange with itself and the size correction then make its level too deep, so that isn't settled. In our tests such acceptors came out 0.15 to 0.35 eV deeper than measured.", "With r²SCAN, VASP also relaxed the states that are stable or nearly so in a larger supercell, of 128 atoms whose images lie 15.7 Å apart, and corrected them likewise. That changed their energies by +0.16 eV at 0, +0.10 eV at −1 and 0.00 eV at −2. DD-RSH-CAM wasn't run in that cell, and its energies at those charges are given the same changes.", "As the Fermi level rises through the gap, the defect's charge goes from 0 to −1, then −2. (0/−1) isn't settled, and came out 0.34 eV above the valence-band top and 0.67 eV below the conduction-band bottom. (−1/−2) isn't settled, and came out 0.65 eV above the valence-band top and 0.35 eV below the conduction-band bottom. No positive state was found to be stable in the gap.", "Counting from the valence-band top, the study from r²SCAN's energies, in HSE06's gap of 1.1 eV, has (0/−1) at 0.22 eV; (−1/−2) at 0.46 eV. That puts (0/−1) 0.88 eV and (−1/−2) 0.64 eV below HSE06's conduction-band bottom.", "At a charge of −2, it has 4 Si at 2.35 Å, where Ge had 4 Si at 2.40 Å. At a charge of −1, with one unpaired electron and 59% of the atoms' spin on two Si, one Zn and two Ge, it has 4 Si at 2.35 to 2.41 Å, where Ge had 4 Si at 2.40 Å. At a charge of 0, it has 4 Si at 2.35 to 2.48 Å, where Ge had 4 Si at 2.40 Å.", "The defect's own relaxation in DD-RSH-CAM gained 0.11 eV at 0, 0.06 eV at −1 and 0.06 eV at −2. At a charge of 0 a carrier has a wide orbital, which in so small a cell gains up to 0.14 eV too much by exchange with itself, so it may be bound that much less.", "The following capture's numbers are only for information, and aren't settled, since its level isn't. At a charge of −2 the defect can capture a hole from the valence-band top, which frees 0.65 eV. The atoms then move, and give 0.11 eV to phonons, so the emission peaks at 0.54 eV. By the forces that set off that motion, the phonons' mean energy is 38 meV, and so the Huang–Rhys factor is 2.9. That makes the band 0.15 eV wide at half its height in the cold, and 0.19 eV at 300 K. The two states' parabolas cross 0.66 eV up, which is the classical barrier to capture without light. Any error in DD-RSH-CAM's gap passes into these energies.", "No run was made at a positive charge, since the search stops where PBEsol shows no level of the defect's own for more holes, so such a state isn't ruled out.", "Another form of this crystal is 5 meV per atom lower, so this one may be unstable to a distortion that this supercell can't hold.", "The functionals r²SCAN, HSE06 and DD-RSH-CAM agree that this defect can turn negative (an acceptor level), and that it is stable at a charge of 0, −1 and −2. A level counts here however deep it is, and needn't dope the crystal. Further charges may be stable in each. No level has a value in two of them. These results aren't independent: each hybrid starts from r²SCAN's structures and spins and tries no other charge, and r²SCAN takes HSE06's band edges.", "The remaining notes are on the crystal's structure and ground state.", "At its size, the gap in r²SCAN is typically 20 to 40% too narrow, by our tests, and can be under half the real one."]}, "run_times": {"this_property": ["Our DFT code, r²SCAN DFPT permittivity and Born charges with their ground state (2 atoms, 7×7×7 k-mesh, 10×10×10 k-mesh for the density and further k-points of its own for the field's response): 20 s on 4 vCPUs (Intel Xeon Platinum 8488C).", "Our DFT code, RPA@r²SCAN dielectric matrix at one q-point with its ground state (2 atoms, 2×2×2 k-mesh, 383 empty bands, 150 eV screening cutoff): 2 s on 4 vCPUs (AMD EPYC).", "Our DFT code, DD-RSH-CAM single point (2 atoms, 7×7×7 k-mesh): 4 s on 16 vCPUs (AMD EPYC).", "Our DFT code, DD-RSH-CAM's screened stand-in single point with band energies (2 atoms, 7×7×7 k-mesh, bands at 3 k-points): 7 s on 16 vCPUs (AMD EPYC).", "Our DFT code, r²SCAN single point (2 atoms, 6×6×6 k-mesh): 2 s on 4 vCPUs (AMD EPYC 9R05).", "Our DFT code, HSE06 single point with band energies (2 atoms, 7×7×7 k-mesh, bands at 3 k-points): 6 s on 16 vCPUs (AMD EPYC).", "Our DFT code, r²SCAN single point with band energies (2 atoms, 432 k-points, bands at 4 k-points): 3 s on 4 vCPUs (Intel Xeon 6975P-C).", "Our DFT code, r²SCAN DFPT Γ-point phonons, permittivity and Born charges with their ground state (2 atoms, 7×7×7 k-mesh, 10×10×10 k-mesh for the density and further k-points of its own for the field's response): 12 s on 4 vCPUs (Intel Xeon 6975P-C).", "pydefect, finite-size charge corrections, 13 runs: 1 to 4 s each on 4 vCPUs, summing to 30 s.", "Our DFT code, DD-RSH-CAM single point of the perfect supercell for the step to the valence-band top (54 atoms, 1 k-point): 11 s on 16 vCPUs (Intel Xeon).", "Our DFT code, DD-RSH-CAM single point with band edges for the step to the valence-band top (2 atoms, 576 k-points): 10 s on 16 vCPUs (Intel Xeon).", "Its runs, timed or not, include those on the perfect crystal, and the semilocal search for the defect's structures."]}}